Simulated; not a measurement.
{"formula": "SrCaMg30O32", "space_group": "P4/mmm", "property": "effective masses", "method": {"name": "r²SCAN without spin–orbit coupling or phonons, as the bare bands' conductivity masses, averaged over each edge's carriers at 300 K", "program": "The DFT code and BoltzTraP2 26.3.1", "known_error": "In our tests against HSE06 with spin–orbit coupling, r²SCAN's mean masses were 8% off for the electrons of 12 semiconductors and 13% off for the holes of nine, which were mostly too light."}, "notes": ["A carrier's mass is the harmonic mean over directions.", "The distance to the next band is the least at one k-point, among the states within 0.1 eV of the edge.", "The calculated cell is nearly 32 copies of a smaller one. That folds the bands, so the next band can be the same one, brought from another wavevector.", "The remaining notes are on the crystal's structure and ground state.", "The gap in r²SCAN is typically 20 to 30% too narrow, by our tests."], "caution": "The crystal's structure or ground state is in some doubt; see the notes after the results.", "structure": {"cell": {"a": 8.54, "c": 8.536}, "sites": [["Sr", "1a", 0, 0, 0], ["Ca", "1c", 0.5, 0.5, 0], ["Mg", "1b", 0, 0, 0.5], ["Mg", "1d", 0.5, 0.5, 0.5], ["Mg", "2e", 0, 0.5, 0.5], ["Mg", "2f", 0, 0.5, 0], ["Mg", "4j", 0.2521, 0.2521, 0], ["Mg", "4k", 0.2502, 0.2502, 0.5], ["Mg", "8s", 0.2549, 0, 0.2555], ["Mg", "8t", 0.2473, 0.5, 0.2536], ["O", "2g", 0, 0, 0.2705], ["O", "2h", 0.5, 0.5, 0.2628], ["O", "4i", 0, 0.5, 0.256], ["O", "4l", 0.269, 0, 0], ["O", "4m", 0.2532, 0, 0.5], ["O", "4n", 0.2403, 0.5, 0], ["O", "4o", 0.2489, 0.5, 0.5], ["O", "8r", 0.2499, 0.2499, 0.25]], "relaxed_in": "r²SCAN", "starting_structure": "a calculated one from the Materials Project"}, "values": {"electron_mass_mₑ": 0.37, "electron_density_of_states_mass_mₑ": 0.36, "effective_density_of_conduction_states_at_300_K_per_cm3": 5.5e+18, "distance_to_the_next_conduction_band_eV": 2.24, "hole_mass_mₑ": 2.7, "hole_masses_by_direction_mₑ": {"in the ab plane": 2.7, "along c": 2.9}, "hole_density_of_states_mass_mₑ": 4.7, "effective_density_of_valence_states_at_300_K_per_cm3": 2.5e+20, "distance_to_the_next_valence_band_eV": 0.0}, "ground_state": {"method": "r²SCAN", "program": "dft", "energy_above_hull_meV_per_atom": 58, "magnetic_order": "none"}, "notes_on_the_results": {"notes": ["Two bands meet at the valence top, to within 5 meV.", "The remaining notes are on the crystal's structure and ground state.", "Learned potentials relaxed some other structures of this formula and put them higher, and DFT didn't calculate them, so one may still be lower."]}, "run_times": {"this_property": ["r²SCAN single point with band energies, 6 runs (64 atoms, 3×3×3 k-mesh): from 30 s (bands at 18 k-points) to 4.2 min (bands at 320 k-points) on 16 vCPUs (Intel Xeon), summing to 14 min.", "BoltzTraP2, band interpolation and Boltzmann transport (64 atoms, 16 bands, 338 irreducible k-points): 12 s on 4 vCPUs (AMD EPYC).", "Together these used 3.7 vCPU-hours."]}}